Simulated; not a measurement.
{"formula": "C26H34N2O4", "space_group": "P1", "property": "effective masses", "method": {"name": "r²SCAN+rVV10 without spin–orbit coupling or phonons, as the bare bands' conductivity masses, averaged over each edge's carriers at 300 K", "program": "The DFT code and BoltzTraP2 26.3.1"}, "notes": ["A carrier's mass is the harmonic mean over directions.", "The distance to the next band is the least at one k-point, among the states within 0.1 eV of the edge.", "A density-of-states mass gives the effective density of states at 300 K, and can lie under the conductivity mass where a band isn't parabolic.", "Values are capped at 50 mₑ. A heavier mass is only rough, and the interpolation's noise can make it far too light.", "Coordinates of k are in the reciprocal axes of the conventional cell.", "The remaining notes are on the crystal's structure and ground state.", "In a crystal of molecules, the gap in r²SCAN+rVV10 was typically 35 to 45% narrower than by G₀W₀ in our tests."], "caution": "Some of these results are doubtful; see the notes after them.", "values": {"electron_mass_mₑ": 17, "electron_masses_by_direction_mₑ": {"at 2° from [011]": 7.1, "at 10° from the normal to the bc plane": 40, "at 22° from [01−1]": "over 50"}, "electron_density_of_states_mass_mₑ": 12, "effective_density_of_conduction_states_at_300_K_per_cm3": 1.1e+21, "conduction_bottom_at": "zone-boundary point k = (0.5, 0, −0.5)", "distance_to_the_next_conduction_band_eV": 0.03, "hole_mass_mₑ": 28, "hole_masses_by_direction_mₑ": {"at 11° from a": 20, "at 14° from [011]": 25, "at 13° from [01−1]": "over 50"}, "hole_density_of_states_mass_mₑ": 16, "effective_density_of_valence_states_at_300_K_per_cm3": 1.6e+21, "valence_top_at": "near k = (0.19, −0.2, 0.43)", "distance_to_the_next_valence_band_eV": 0.01}, "structure": {"cell": {"a": 6.178, "b": 8.013, "c": 11.73, "alpha": 98.43, "beta": 94.82, "gamma": 96.66}, "sites": [["C", "1a", 0, 0, 0], ["C", "1a", -0.0009, 0.5571, 0.0017], ["C", "1a", 0.0786, 0.0418, 0.1164], ["C", "1a", 0.0977, 0.2776, 0.7997], ["C", "1a", 0.1145, 0.6983, 0.5633], ["C", "1a", 0.1543, 0.4689, 0.811], ["C", "1a", 0.1841, 0.7747, 0.6871], ["C", "1a", 0.192, 0.5383, 0.3836], ["C", "1a", 0.2051, 0.5579, 0.939], ["C", "1a", 0.2564, 0.6098, 0.4986], ["C", "1a", 0.3882, 0.4865, 0.0047], ["C", "1a", 0.4112, 0.0338, 0.4248], ["C", "1a", 0.4966, 0.6112, 0.1103], ["C", "1a", 0.4882, 0.0772, 0.5539], ["C", "1a", 0.6625, 0.1078, 0.0421], ["C", "1a", 0.6687, 0.2295, 0.5823], ["C", "1a", 0.6979, 0.9808, 0.8381], ["C", "1a", 0.7155, 0.2943, 0.7154], ["C", "1a", 0.7412, 0.1497, 0.1588], ["C", "1a", 0.7707, 0.4856, 0.7311], ["C", "1a", 0.7907, 0.0321, 0.9621], ["C", "1a", 0.8431, 0.6427, 0.3972], ["C", "1a", 0.8786, 0.199, 0.5277], ["C", "1a", 0.9073, 0.714, 0.512], ["C", "1a", 0.9494, 0.1166, 0.196], ["C", "1a", 0.9855, 0.5545, 0.3329], ["H", "1a", 0.0365, 0.6277, 0.0893], ["H", "1a", 0.0995, 0.9428, 0.9373], ["H", "1a", 0.1892, 0.9128, 0.7027], ["H", "1a", 0.2404, 0.0148, 0.1457], ["H", "1a", 0.2657, 0.69, 0.9325], ["H", "1a", 0.3021, 0.4683, 0.3337], ["H", "1a", 0.3035, 0.4881, 0.7677], ["H", "1a", 0.2665, 0.9382, 0.4087], ["H", "1a", 0.3446, 0.7412, 0.7145], ["H", "1a", 0.3213, 0.367, 0.031], ["H", "1a", 0.3681, 0.1475, 0.391], ["H", "1a", 0.3494, 0.1083, 0.6015], ["H", "1a", 0.379, 0.6465, 0.1713], ["H", "1a", 0.4161, 0.5961, 0.5396], ["H", "1a", 0.5123, 0.454, 0.9469], ["H", "1a", 0.5009, 0.1341, 0.0118], ["H", "1a", 0.5374, 0.9839, 0.3746], ["H", "1a", 0.5746, 0.7283, 0.0854], ["H", "1a", 0.5447, 0.9663, 0.5856], ["H", "1a", 0.5396, 0.027, 0.824], ["H", "1a", 0.5645, 0.2697, 0.7562], ["H", "1a", 0.6234, 0.555, 0.1564], ["H", "1a", 0.6024, 0.3347, 0.5469], ["H", "1a", 0.6407, 0.2091, 0.2205], ["H", "1a", 0.6782, 0.8429, 0.812], ["H", "1a", 0.6822, 0.6564, 0.3578], ["H", "1a", 0.7969, 0.7808, 0.5635], ["H", "1a", 0.8455, 0.1748, 0.4337], ["H", "1a", 0.8741, 0.6189, 0.9587], ["H", "1a", 0.9447, 0.0887, 0.5548], ["H", "1a", 0.9355, 0.4971, 0.2437], ["H", "1a", 0.9294, 0.427, 0.0078], ["H", "1a", 1.0038, 0.31, 0.5497], ["H", "1a", 1.0123, 0.1494, 0.2865], ["O", "1a", 0.0271, 0.7241, 0.7647], ["O", "1a", 0.2423, 0.19, 0.8197], ["O", "1a", 0.625, 0.5735, 0.7137], ["O", "1a", 0.8416, 0.0366, 0.7559], ["N", "1a", 0.8841, 0.2137, 0.7725], ["N", "1a", 0.9848, 0.5475, 0.7523]], "relaxed_in": "r²SCAN+rVV10", "starting_structure": "a measured one from the Crystallography Open Database"}, "ground_state": {"method": "r²SCAN+rVV10", "program": "dft", "energy_above_hull_meV_per_atom": 193, "magnetic_order": "none"}, "notes_on_the_results": {"notes": ["Electrons, whose edge lies at the zone-boundary point k = (0.5, 0, −0.5): 7.12 mₑ at 2° from [011], 39.7 at 10° from the normal to the bc plane and 84 at 22° from [01−1], with a harmonic mean of 16.9. Their density-of-states mass, with all bands and valleys, is 12.4 mₑ. At the edge's own wavevector, the next band lies 0.16 eV higher. Among the states within 0.1 eV of the edge, that vertical distance falls to about 0.03 eV.", "Holes, whose edge lies at a point near k = (0.19, −0.2, 0.43): 20.3 mₑ at 11° from a, 24.7 at 14° from [011] and 57 at 13° from [01−1], with a harmonic mean of 28.0. Their density-of-states mass, with all bands and valleys, is 16.1 mₑ. At the edge's own wavevector, the next band lies 0.10 eV lower. Among the states within 0.1 eV of the edge, that vertical distance falls to about 0.01 eV.", "HSE06 puts the valence top near k = (0, 0.25, −0.5), so the holes' masses may differ from these."], "on_the_method": {"known_error": "We have no test on crystals of molecules or on bands as narrow as its electrons' and holes', whose masses depend strongly on the functional, and whose real carriers often hop as small polarons."}}, "run_times": {"this_property": ["r²SCAN+rVV10 single point with band energies, 5 runs (66 atoms, 18 k-points): from 17 s (bands at 1 k-point) to 2.3 min (bands at 320 k-points) on 16 vCPUs, summing to 6.3 min.", "BoltzTraP2, band interpolation and Boltzmann transport (66 atoms, 12 bands, 308 irreducible k-points): 3 s on 4 vCPUs (AMD EPYC).", "Together these used 1.7 vCPU-hours."]}}